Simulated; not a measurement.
{"formula": "Cs4PbO4", "space_group": "P2_1/c", "property": "band gap", "method": {"name": "HSE06, without phonons or spin–orbit coupling, but for the values that name the coupling", "program": "dft", "known_error": "In our tests on 150 semiconductors to which it gave 1 to 4 eV, HSE06 missed the measured gap by 0.3 eV on average, and was up to about 1 eV too narrow in ionic ones."}, "notes": ["The change that spin–orbit coupling makes to the gap is from HSE06 made self-consistent with it."], "values": {"band_gap_eV": 3.27, "gap_type": "direct", "valence_top_at": "Γ", "conduction_bottom_at": "Γ", "least_direct_gap_eV": 3.27, "band_gap_with_spin_orbit_eV": 3.28, "least_direct_gap_with_spin_orbit_eV": 3.28}, "structure": {"cell": {"a": 7.188, "b": 19.762, "c": 7.1, "beta": 112.11}, "sites": [["Cs", "4e", 0.1475, 0.0831, 0.2171], ["Cs", "4e", 0.2033, 0.2167, 0.6779], ["Cs", "4e", 0.2865, 0.0156, 0.7478], ["Cs", "4e", 0.3193, 0.6883, 0.3287], ["Pb", "4e", 0.2432, 0.623, 0.8051], ["O", "4e", 0.0654, 0.6945, 0.5968], ["O", "4e", 0.076, 0.5942, -0.0221], ["O", "4e", 0.2827, 0.5481, 0.6177], ["O", "4e", 0.4894, 0.1666, 0.4999]], "relaxed_in": "r²SCAN+rVV10", "starting_structure": "a measured one from the Crystallography Open Database"}, "ground_state": {"method": "r²SCAN+rVV10", "program": "dft", "energy_above_hull_meV_per_atom": 0, "band_gap_eV": 2.28, "band_gap_with_spin_orbit_eV": 2.29, "magnetic_order": "none"}, "run_times": {"this_property": ["HSE06 single point with band energies (36 atoms, 9 k-points, bands at 7 k-points): 84 s on 32 vCPUs (Intel Xeon).", "HSE06 single point (36 atoms, 9 k-points): 43 s on 32 vCPUs (Intel Xeon).", "HSE06+SOC single point (36 atoms, 9 k-points): 3.8 min on 32 vCPUs (Intel Xeon).", "Together these used 3.1 vCPU-hours."]}}